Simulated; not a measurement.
{"formula": "K3AlF6", "space_group": "I4/m", "property": "relaxed structure and ground state", "method": {"name": "BLYP", "program": "dft", "in_general": "The crystal is relaxed with density functional theory in a plane-wave PAW code, using BLYP, a GGA functional, with spin. DFT starts from a learned potential's guess (PET-MAD or PET-OMat) where that lies near the starting structure, and from the starting structure too where the guess goes far. A few collinear magnetic orders are tried wherever a moment survives, and the relaxation keeps the starting symmetry unless such an order lowers it. All this is at 0 K, for perfectly ordered crystals, without zero-point energy, spin–orbit coupling, a Hubbard U or long-range dispersion forces.", "caveats": ["This is β-K₃AlF₆, which is stable only when hot. The form at room temperature is a far larger superstructure, with other rotations of the AlF₆ octahedra."]}, "values": {"volume_Å3_per_atom": 16.45, "density_g_per_cm3": 2.61, "formation_energy_eV_per_atom": -3.294, "band_gap_eV": 6.28, "least_direct_gap_eV": 6.28, "magnetic_order": "none"}, "structure": {"cell": {"a": 13.663, "c": 8.811}, "sites": [["K", "2a", 0, 0, 0], ["K", "4d", 0, 0.5, 0.25], ["K", "8h", 0.2309, 0.4085, 0], ["K", "16i", 0.1016, 0.2166, 0.2323], ["Al", "2b", 0, 0, 0.5], ["Al", "8h", 0.0942, 0.6984, 0], ["F", "4e", 0, 0, 0.2922], ["F", "8h", 0.028, 0.3617, 0], ["F", "8h", 0.0312, 0.8167, 0], ["F", "8h", 0.154, 0.5794, 0], ["F", "8h", 0.2147, 0.7618, 0], ["F", "8h", 0.3812, 0.5675, 0], ["F", "16i", 0.0952, 0.6995, 0.2108]], "relaxed_in": "BLYP", "starting_structure": "a calculated one from the Materials Project", "before_relaxation": {"space_group": "I4/m", "cell": {"a": 13.239, "c": 8.56}, "sites": [["K", "2a", 0, 0, 0], ["K", "4d", 0, 0.5, 0.25], ["K", "8h", 0.2368, 0.412, 0], ["K", "16i", 0.1064, 0.2148, 0.226], ["Al", "2b", 0, 0, 0.5], ["Al", "8h", 0.0927, 0.6957, 0], ["F", "4e", 0, 0, 0.2902], ["F", "8h", 0.0385, 0.3467, 0], ["F", "8h", 0.0479, 0.8236, 0], ["F", "8h", 0.1353, 0.5682, 0], ["F", "8h", 0.2222, 0.7432, 0], ["F", "8h", 0.3762, 0.5618, 0], ["F", "16i", 0.0942, 0.6976, 0.2126]]}}, "notes_on_the_results": {"notes": ["Relaxed K₃AlF₆: space group I4/m, 50 atoms in the primitive cell, 16.45 Å³ per atom, 2.61 g/cm³", "Neighbours: K1 has 6 F (4 at 2.54 and 2 at 2.57 Å) [KF₆ octahedron]. K2 has 12 F (4 at 2.93, 4 at 3.04 and 4 at 3.23 Å) [distorted KF₁₂ cuboctahedron]. K3 has 7 F at 2.56 to 2.99 Å [distorted KF₇ pentagonal bipyramid]. K4 has 11 F at 2.75 to 3.44 Å. Al1 and Al2 have 6 F at 1.82 to 1.87 Å [AlF₆ octahedron]. F1 and F4 have 1 Al at 1.82 to 1.83 Å and 5 K (1 at 2.56 to 2.57 and 4 at 2.96 to 3.31 Å). F2 has 1 Al at 1.86 Å and 5 K (1 at 2.85, 2 at 2.93 and 2 at 3.02 Å). F3 and F5 have 1 Al at 1.83 to 1.86 Å and 5 K (3 at 2.54 to 2.77 and 2 at 3.35 to 3.44 Å). F6 has 1 Al at 1.87 Å and 4 K (2 at 2.75, 1 at 2.78 and 1 at 2.99 Å). F7 has 1 Al at 1.86 Å and 5 K (1 at 2.58 and 4 at 2.93 to 3.19 Å). The shortest K–Al distance is 3.56 Å and K–K 3.61 Å.", "Formation energy: −3.294 eV per atom, from bcc K (space group Im-3m), fcc Al (space group Fm-3m) and F₂ molecules.", "Magnetism: no moments survive from a start with parallel spins.", "Band gap (BLYP): 6.28 eV, direct, at Γ. The valence bands are as high at the zone-boundary point k = (0.5, 0, 0.5), to within 0.01 eV. Here k is in the reciprocal axes of the conventional cell."]}, "run_times": {"this_calculation": ["The learned potential PET-MAD, first guess at the structure, which DFT may not use (50 atoms): 13 s on 4 vCPUs (Intel Xeon).", "BLYP single point, 2 runs (50 atoms): 10 s (3×3×3 k-mesh, spin-polarised) and 13 s (45 k-points) on 16 vCPUs.", "BLYP relaxation (50 atoms, 3×3×3 k-mesh, 7 steps): 11 s on 16 vCPUs (AMD EPYC).", "BLYP single point with band energies, 2 runs (50 atoms, 3×3×3 k-mesh): 23 s (bands at 22 k-points) and 32 s (bands at 39 k-points) on 16 vCPUs.", "Together these used 25 vCPU-minutes."]}}